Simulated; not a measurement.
{"formula": "Sc2TaFe", "space_group": "P4mm", "property": "orbital make-up of the electronic states", "method": {"name": "r²SCAN, with Löwdin's projections of the states", "program": "our DFT code", "known_error": "In our tests on 61 crystals, our DFT code and VASP agreed within 0.05 eV on a centre and 1 point on a share nine times in ten, but another choice of orbitals often changes a share by 10 to 60% of itself, and typically moves a centre by 0.1 eV, or by 0.3 for an early metal's d and 0.7 for a metal's p."}, "notes": ["Our DFT code projects the states on free atoms' orbitals, made orthogonal by Löwdin's method, and our own script averages over energy, so counts and shares are approximate.", "A shell's centre is the mean energy of the middle 80% of its filled states, over all its element's atoms, and its marks are the means around their 10% and 90% points. Its count includes its share of the bonds, so a formally empty shell has one too.", "Energies are from the Fermi level, and states are counted down to −12 eV, or −17 for Sc 3d and Ta 5d. A shell may have gaps between its marks, so its centre is a mean and needn't be a level. Weight in a distant band can pull a mark far out, and the centre too.", "Densities of states are of both spins, and are converged to about 5%, except beside narrow peaks and in dips. Those at the Fermi level are averaged over about 0.1 eV, so beside a steep edge they take in its tail.", "The rest of the states lies in shells that aren't named, such as most elements' outer s, or in no orbital, as between the atoms. Most metals' empty p shells aren't projected on, so their neighbours' counts and shares take in part of that weight.", "The d shell of Sc is wide enough to take in part of the neighbours' states, so its weight in the filled states and at the Fermi level can be too high.", "These states are calculated without spin–orbit coupling, which would split Ta 5d.", "The remaining notes are on the crystal's structure and ground state.", "r²SCAN puts the magnetic metals Cr, Fe and Co too low in energy beside many of their compounds, so one that has been made can seem unstable, most of all where that element is among its competing phases.", "r²SCAN can give a metal moments that are too large, or that the real one lacks, and can choose the wrong order."], "structure": {"cell": {"a": 3.126, "c": 7.895}, "sites": [["Sc", "1a", 0, 0, 0], ["Sc", "1b", 0.5, 0.5, 0.3536], ["Ta", "1a", 0, 0, 0.6127], ["Fe", "1b", 0.5, 0.5, 0.7826]], "relaxed_in": "r²SCAN", "starting_structure": "a calculated one from the Alexandria database"}, "values": {"filled_shells": {"Sc 3d": {"electrons_per_atom": 1.9, "centre_eV": -1.18, "lower_mark_eV": -3.0, "upper_mark_eV": -0.2}, "Ta 5d": {"electrons_per_atom": 4.2, "centre_eV": -1.99, "lower_mark_eV": -3.8, "upper_mark_eV": -0.4}, "Fe 3d": {"electrons_per_atom": 6.9, "centre_eV": -1.94, "lower_mark_eV": -3.4, "upper_mark_eV": -0.6}}, "states_at_the_fermi_level_per_eV_per_atom": 1.03, "mean_states_per_eV_per_atom_in_ranges_from_the_fermi_level": {"−1.5 to 0 eV": 1.22, "−0.3 to 0 eV": 1.21, "0 to 0.3 eV": 0.84, "0 to 1.5 eV": 0.99}, "shares_at_the_fermi_level_percent": {"Sc 3d": 49, "Ta 5d": 21, "Fe 3d": 15, "the rest": 16}, "states_at_the_fermi_level_per_eV_per_atom_of_its_element": {"Sc 3d": 1.0, "Ta 5d": 0.87, "Fe 3d": 0.61}}, "ground_state": {"method": "r²SCAN", "program": "our DFT code", "energy_above_hull_meV_per_atom": 127, "magnetic_order": "ferromagnetic"}, "notes_on_the_results": {"notes": ["Within 1.5 eV of the Fermi level the density of states, per eV and atom and averaged over about 0.1 eV, is highest (1.61) at −0.65 eV. Within 1.5 eV of the Fermi level it is lowest (0.75) at +0.30 eV."]}, "run_times": {"this_property": ["Our DFT code, r²SCAN single point with density of states (4 atoms, 605 k-points, 3,969-point k-mesh for the density of states, spin-polarised): 2.2 min on 4 vCPUs (Intel Xeon)."]}}